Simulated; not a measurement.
{"formula": "Mn2CoGe", "space_group": "Imm2", "property": "magnetic moments under pressure", "method": {"name": "r²SCAN, from cells of slightly less and more volume with the shape and atoms relaxed, at 0 K", "program": "dft", "known_error": "In our tests of r²SCAN on three strongly magnetic metals, the net moment's fall with pressure was within 12% of the measured one in two of them, but three times too small in YFe₂, and in 29 crystals whose d ln m/d ln V was 1 or more, another meta-GGA found no magnetic order in half, and typically differed by a factor of two in the rest."}, "notes": ["r²SCAN can give V, Cr or Mn moments that are too large, or that the real metal lacks, and may then make it far too soft. In one test, on ten metals in which a third or more of the atoms were of those elements and had at least 1 μB, three bulk moduli were 24 to 43% below the measured ones, and the rest within 18%.", "The remaining notes are on the crystal's structure and ground state.", "r²SCAN puts the magnetic metals Cr, Fe and Co too low in energy beside many of their compounds, so one that has been made can seem unstable, most of all where that element is among its competing phases.", "r²SCAN can give a metal moments that are too large, or that the real one lacks, and can choose the wrong order.", "r²SCAN's large moments on Mn made several metals' volumes over 5% too large in our tests."], "caution": "The crystal's structure or ground state is in some doubt; see the notes after the results.", "values": {"log_moment_slope_with_log_volume": 0.75, "hydrostatic_bulk_modulus_GPa": 115}, "structure": {"cell": {"a": 3.333, "b": 3.971, "c": 7.92}, "sites": [["Mn", "2a", 0, 0, 0], ["Mn", "2b", 0, 0.5, 0.2506], ["Co", "2a", 0, 0, 0.5024], ["Ge", "2b", 0, 0.5, 0.7565]], "relaxed_in": "r²SCAN", "starting_structure": "a calculated one from the Materials Project"}, "ground_state": {"method": "r²SCAN", "program": "dft", "energy_above_hull_meV_per_atom": 76, "magnetic_order": "antiferromagnetic"}, "notes_on_the_results": {"notes": ["With 2% less and more volume (steps of 0.02 in ln V), and the shape and atoms relaxed, in the same magnetic order, the pressure changes by +2.40 and −2.18 GPa, which is a bulk modulus of 115 GPa. Each 1% of volume changes a by 0.26%, b by 0.36% and c by 0.38%.", "The integral of the spin density's size, which is 2.32 μB per atom, changes by −1.53% when squeezed and by +1.47% when stretched, so d ln m/d ln V is 0.75.", "The remaining notes are on the crystal's structure and ground state.", "The crystal's relaxation began in space group F-43m with 4 atoms in the primitive cell, and didn't keep that symmetry.", "Against the structure on which the magnetic orders were first compared, the lowest one's relaxation strains the crystal by up to 27.9%."]}, "run_times": {"this_property": ["r²SCAN relaxation in a fixed cell, 8 runs (8 atoms, 840 k-points, spin-polarised): from 59 s (1 step) to 1.9 min (3 steps) on 16 vCPUs, summing to 12 min."]}}